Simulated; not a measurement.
{"formula": "CaSeO4", "space_group": "P2_1/c", "property": "refractive index and optical absorption", "method": {"name": "r²SCAN by independent particles, moved to HSE06's gap, without excitons, local fields, phonons or spin–orbit coupling", "program": "dft", "known_error": "In our tests on 54 crystals with direct gaps over 1.2 eV, it missed the refractive index measured below the gap by 3% on average, while Abbe numbers were about a quarter too high, and absorption near the edge was often only half the measured."}, "notes": ["The remaining notes are on the crystal's structure and ground state.", "A real form can lie above another if it is made at high pressure or temperature. DFT can also misrank two forms, as r²SCAN puts rutile above anatase, and hcp Co above bcc.", "The gap in r²SCAN is typically 20 to 30% too narrow, by our tests."], "caution": "The crystal's structure or ground state is in some doubt; see the notes after the results.", "values": {"refractive_index_at_long_wavelengths": 1.75, "electronic_permittivity": 3.06, "refractive_index_at_589_nm": 1.77, "refractive_index_at_589_nm_by_polarisation": {"along b": 1.74, "at 26° from c": 1.75, "at 11° from a": 1.81}, "birefringence_at_long_wavelengths": 0.061, "birefringence_at_589_nm": 0.064, "abbe_number": 55, "onset_of_direct_absorption_at_1_per_μm_eV": 6.48, "onset_above_band_gap_eV": 0.62, "onset_of_direct_absorption_at_10_per_μm_eV": 6.87, "direct_absorption_at_589_nm_per_μm": 0, "efficiency_of_an_ideal_solar_cell_0.5_μm_thick_by_direct_absorption_percent": 0.0}, "structure": {"cell": {"a": 6.691, "b": 7.088, "c": 8.316, "beta": 127.12}, "sites": [["Ca", "4e", 0.1876, 0.149, 0.2788], ["Se", "4e", 0.3107, 0.6621, 0.195], ["O", "4e", 0.1197, 0.6546, 0.607], ["O", "4e", 0.1772, 0.5008, 0.2438], ["O", "4e", 0.3432, 0.6018, 0.0208], ["O", "4e", 0.3993, 0.2095, 0.1131]], "relaxed_in": "r²SCAN", "starting_structure": "a calculated one from the Materials Project"}, "ground_state": {"method": "r²SCAN", "program": "dft", "energy_above_hull_meV_per_atom": 8, "magnetic_order": "none"}, "notes_on_the_results": {"notes": ["Every transition is moved up by 1.31 eV, which makes the least direct gap 5.85 eV, as in HSE06. That is also its band gap.", "The transition across r²SCAN's least direct gap, at Γ, is forbidden or nearly so: its Kane energy 2|p|²/m is under 0.01 eV. The first transition at that point whose mean Kane energy is 1 eV or more lies 0.72 eV higher.", "Direct absorption that is under 1 per μm, but can still matter in a thick piece, begins at the least direct gap of 5.85 eV.", "Some polarisation reaches 1 per μm at 6.43 eV, and at 6.54 eV all of them do, a spread of 0.11 eV. The first polarisation lies at 9° from c and the last at 8° from a, 53° apart.", "Up to 13 eV, the mean ε₂, smoothed, has peaks of 3.9 at 10.2 eV and 4.4 at 12.2 eV.", "The onsets share the error of HSE06's gap. In our tests on crystals other than halides to which it gave 4 to 6 eV, HSE06 missed 14 measured band gaps by 0.4 eV on average, nearly always too narrow, and 28 edges of absorption by as much, either way.", "The remaining notes are on the crystal's structure and ground state.", "The crystal lies 8 meV per atom above another structure of this formula, one from the Materials Project in space group Cmce."]}, "run_times": {"this_property": ["HSE06 single point with band energies (24 atoms, 3×3×3 k-mesh, bands at 8 k-points): 38 s on 16 vCPUs (AMD EPYC).", "r²SCAN single point with independent-particle optics, 2 runs (24 atoms, 60 k-points): 56 s (1 k-point for the optics, 65 empty bands) and 22 min (89 empty bands) on 4 vCPUs (Intel Xeon).", "Together these used 1.7 vCPU-hours."]}}